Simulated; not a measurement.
{"series": "The ions of HfMeClₙ, in the gas", "what_changes": "the number of Cl ligands, n", "about": "These values are gathered from the members' own records, and the series may have further members that aren't given here. A pair of members is compared in the methods that have both. The methods disagree on it if two put it in opposite orders, each by more than any stated margin, and it's otherwise too close to tell if one is within that margin. Signs are counted likewise. A percentage is null where the mean size is within the margin. Agreement between methods doesn't show that they're right.", "quantities": [{"quantity": "the vertical ionisation energy, in eV", "methods_and_checks": ["Single points in PySCF, in a triple-zeta basis with diffuse functions (quadruple zeta for CCSD(T)), on ωB97X-D3(BJ) structures, with a shared spin–orbit shift and, unless the value is vertical, zero-point energy. A member may never have been made. The check that follows covers only the members that are marked as within it. On 24 measured vertical ionisation energies of transition metals' compounds (d⁰ and d¹⁰ halides and oxides, metallocenes and two carbonyls), ωB97M-V is off by a mean of 0.22 eV (2.3%), which passes the limit of 5% that was set beforehand, as do its trends."], "members": [{"member": "HfMe", "note": "In ωB97M-V, HfMe⁺ at the neutral's structure is a mixture of spins (⟨S²⟩ is 0.38, against 0.00 for a pure singlet), and no energy is corrected for that.", "ωB97M-V": 6.43, "PBE0-D3(BJ)": 6.39, "r²SCAN-D4": 6.35, "B2GP-PLYP-D3(BJ)": 6.41, "CCSD(T)": 6.51}, {"member": "HfMeCl", "note": "In the reference determinant of CCSD(T), HfMeCl is a mixture of spins (⟨S²⟩ is 0.49, against 0.00 for a pure singlet), which makes CCSD(T) less sure.", "ωB97M-V": 7.33, "PBE0-D3(BJ)": 7.18, "r²SCAN-D4": 7.18, "B2GP-PLYP-D3(BJ)": 7.21, "CCSD(T)": 7.34}, {"member": "HfMeCl2", "ωB97M-V": 7.64, "PBE0-D3(BJ)": 7.67, "r²SCAN-D4": 7.74, "B2GP-PLYP-D3(BJ)": 7.64, "CCSD(T)": 7.65}, {"member": "HfMeCl3", "ωB97M-V": 10.79, "PBE0-D3(BJ)": 10.6, "r²SCAN-D4": 10.44, "B2GP-PLYP-D3(BJ)": 10.66, "CCSD(T)": 10.72}], "agreement": {"margin": 0.05, "all methods": {"on_each_member's_sign": {"agree": 4, "disagree": 0}, "on_each_pair's_order": {"agree": 6, "disagree": 0}}, "PBE0-D3(BJ) against ωB97M-V": {"on_each_member's_sign": {"agree": 4, "disagree": 0}, "on_each_pair's_order": {"agree": 6, "disagree": 0}, "mean_difference": -0.0875, "mean_absolute_difference_as_percent_of_the_mean_size": 1.3, "mean_absolute_difference_in_changes_between_members_as_percent_of_their_mean_size": 5.8}, "r²SCAN-D4 against ωB97M-V": {"on_each_member's_sign": {"agree": 4, "disagree": 0}, "on_each_pair's_order": {"agree": 6, "disagree": 0}, "mean_difference": -0.12, "mean_absolute_difference_as_percent_of_the_mean_size": 2.1, "mean_absolute_difference_in_changes_between_members_as_percent_of_their_mean_size": 10.6}, "B2GP-PLYP-D3(BJ) against ωB97M-V": {"on_each_member's_sign": {"agree": 4, "disagree": 0}, "on_each_pair's_order": {"agree": 6, "disagree": 0}, "mean_difference": -0.0675, "mean_absolute_difference_as_percent_of_the_mean_size": 0.8, "mean_absolute_difference_in_changes_between_members_as_percent_of_their_mean_size": 3.7}, "CCSD(T) against ωB97M-V": {"on_each_member's_sign": {"agree": 4, "disagree": 0}, "on_each_pair's_order": {"agree": 6, "disagree": 0}, "mean_difference": 0.0075, "mean_absolute_difference_as_percent_of_the_mean_size": 0.5, "mean_absolute_difference_in_changes_between_members_as_percent_of_their_mean_size": 3.4}}}, {"quantity": "the adiabatic ionisation energy, in eV", "methods_and_checks": ["Single points in PySCF, in a triple-zeta basis with diffuse functions (quadruple zeta for CCSD(T)), on ωB97X-D3(BJ) structures, with a shared spin–orbit shift and, unless the value is vertical, zero-point energy. A member may never have been made. Each ion has the lowest form that any start reached. Other isomers weren't searched for, and may lie lower. The check that follows covers only the members that are marked as within it. On 23 measured adiabatic ionisation energies of transition metals' compounds (small oxides, carbonyls, Cp compounds and three monofluorides), ωB97M-V is off by a mean of 0.22 eV (2.9%), which passes the limit of 5% that was set beforehand, as do its trends."], "members": [{"member": "HfMe", "note": "In ωB97M-V, HfMe⁺ is a mixture of spins (⟨S²⟩ is 0.33, against 0.00 for a pure singlet), and no energy is corrected for that.", "ωB97M-V": 6.37, "PBE0-D3(BJ)": 6.34, "r²SCAN-D4": 6.3, "B2GP-PLYP-D3(BJ)": 6.37, "CCSD(T)": 6.47}, {"member": "HfMeCl", "note": "In the reference determinant of CCSD(T), HfMeCl is a mixture of spins (⟨S²⟩ is 0.49, against 0.00 for a pure singlet), which makes CCSD(T) less sure.", "ωB97M-V": 6.99, "PBE0-D3(BJ)": 6.79, "r²SCAN-D4": 6.74, "B2GP-PLYP-D3(BJ)": 6.86, "CCSD(T)": 7.03}, {"member": "HfMeCl2", "ωB97M-V": 7.26, "PBE0-D3(BJ)": 7.22, "r²SCAN-D4": 7.24, "B2GP-PLYP-D3(BJ)": 7.24, "CCSD(T)": 7.29}, {"member": "HfMeCl3", "ωB97M-V": 9.82, "PBE0-D3(BJ)": 9.69, "r²SCAN-D4": 9.6, "B2GP-PLYP-D3(BJ)": 9.72, "CCSD(T)": 9.78}], "agreement": {"margin": 0.05, "all methods": {"on_each_member's_sign": {"agree": 4, "disagree": 0}, "on_each_pair's_order": {"agree": 6, "disagree": 0}}, "PBE0-D3(BJ) against ωB97M-V": {"on_each_member's_sign": {"agree": 4, "disagree": 0}, "on_each_pair's_order": {"agree": 6, "disagree": 0}, "mean_difference": -0.1, "mean_absolute_difference_as_percent_of_the_mean_size": 1.3, "mean_absolute_difference_in_changes_between_members_as_percent_of_their_mean_size": 5.6}, "r²SCAN-D4 against ωB97M-V": {"on_each_member's_sign": {"agree": 4, "disagree": 0}, "on_each_pair's_order": {"agree": 6, "disagree": 0}, "mean_difference": -0.14, "mean_absolute_difference_as_percent_of_the_mean_size": 1.8, "mean_absolute_difference_in_changes_between_members_as_percent_of_their_mean_size": 7.9}, "B2GP-PLYP-D3(BJ) against ωB97M-V": {"on_each_member's_sign": {"agree": 4, "disagree": 0}, "on_each_pair's_order": {"agree": 6, "disagree": 0}, "mean_difference": -0.0625, "mean_absolute_difference_as_percent_of_the_mean_size": 0.8, "mean_absolute_difference_in_changes_between_members_as_percent_of_their_mean_size": 4.4}, "CCSD(T) against ωB97M-V": {"on_each_member's_sign": {"agree": 4, "disagree": 0}, "on_each_pair's_order": {"agree": 6, "disagree": 0}, "mean_difference": 0.0325, "mean_absolute_difference_as_percent_of_the_mean_size": 0.7, "mean_absolute_difference_in_changes_between_members_as_percent_of_their_mean_size": 4.0}}}, {"quantity": "the adiabatic electron affinity, in eV", "methods_and_checks": ["Single points in PySCF, in a triple-zeta basis with diffuse functions (quadruple zeta for CCSD(T)), on ωB97X-D3(BJ) structures, with a shared spin–orbit shift and, unless the value is vertical, zero-point energy. A member may never have been made. Each ion has the lowest form that any start reached. Other isomers weren't searched for, and may lie lower. The check that follows covers only the members that are marked as within it. On 36 measured adiabatic electron affinities of transition metals' compounds (mostly oxides and carbonyls, with only two halides), ωB97M-V is off by a mean of 0.20 eV (9.8%), which passes the limit of 12% that was set beforehand, as do its trends."], "members": [{"member": "HfMe", "note": "In ωB97M-V the anion lies above the neutral and a free electron, so it's at best metastable. HfMe⁻ holds its electron so weakly that more diffuse functions might bind it markedly more.", "ωB97M-V": -0.02, "PBE0-D3(BJ)": 0.21, "r²SCAN-D4": 0.29, "B2GP-PLYP-D3(BJ)": 0.03, "CCSD(T)": 0.12}, {"member": "HfMeCl", "note": "In the reference determinant of CCSD(T), HfMeCl is a mixture of spins (⟨S²⟩ is 0.49, against 0.00 for a pure singlet), which makes CCSD(T) less sure.", "ωB97M-V": 0.8, "PBE0-D3(BJ)": 0.8, "r²SCAN-D4": 0.8, "B2GP-PLYP-D3(BJ)": 0.84, "CCSD(T)": 0.89}, {"member": "HfMeCl2", "ωB97M-V": 1.03, "PBE0-D3(BJ)": 0.92, "r²SCAN-D4": 0.85, "B2GP-PLYP-D3(BJ)": 1.06, "CCSD(T)": 1.19}, {"member": "HfMeCl3", "ωB97M-V": 0.79, "PBE0-D3(BJ)": 0.75, "r²SCAN-D4": 0.76, "B2GP-PLYP-D3(BJ)": 0.71, "CCSD(T)": 0.78}], "agreement": {"margin": 0.05, "all methods": {"on_each_member's_sign": {"agree": 3, "disagree": 0, "too_close_to_tell": 1}, "on_each_pair's_order": {"agree": 4, "disagree": 0, "too_close_to_tell": 2}}, "PBE0-D3(BJ) against ωB97M-V": {"on_each_member's_sign": {"agree": 3, "disagree": 0, "too_close_to_tell": 1}, "on_each_pair's_order": {"agree": 5, "disagree": 0, "too_close_to_tell": 1}, "mean_difference": 0.02, "mean_absolute_difference_as_percent_of_the_mean_size": 14.4, "mean_absolute_difference_in_changes_between_members_as_percent_of_their_mean_size": 33.5}, "r²SCAN-D4 against ωB97M-V": {"on_each_member's_sign": {"agree": 3, "disagree": 0, "too_close_to_tell": 1}, "on_each_pair's_order": {"agree": 4, "disagree": 0, "too_close_to_tell": 2}, "mean_difference": 0.025, "mean_absolute_difference_as_percent_of_the_mean_size": 19.7, "mean_absolute_difference_in_changes_between_members_as_percent_of_their_mean_size": 47.5}, "B2GP-PLYP-D3(BJ) against ωB97M-V": {"on_each_member's_sign": {"agree": 3, "disagree": 0, "too_close_to_tell": 1}, "on_each_pair's_order": {"agree": 5, "disagree": 0, "too_close_to_tell": 1}, "mean_difference": 0.01, "mean_absolute_difference_as_percent_of_the_mean_size": 7.6, "mean_absolute_difference_in_changes_between_members_as_percent_of_their_mean_size": 12.7}, "CCSD(T) against ωB97M-V": {"on_each_member's_sign": {"agree": 3, "disagree": 0, "too_close_to_tell": 1}, "on_each_pair's_order": {"agree": 5, "disagree": 0, "too_close_to_tell": 1}, "mean_difference": 0.095, "mean_absolute_difference_as_percent_of_the_mean_size": 15.2, "mean_absolute_difference_in_changes_between_members_as_percent_of_their_mean_size": 17.7}}}, {"quantity": "the peak of the total cross section for ionisation by electrons, in Å²", "methods_and_checks": ["The binary-encounter-Bethe (BEB) model, on PySCF's Hartree–Fock orbitals with its threshold moved to DFT's ionisation energy, or on G₀W₀'s levels from ωB97X-D3(BJ). Both have core potentials beyond Ne. On 1 measured peak cross section of a transition metal's compound, BEB on Hartree–Fock's levels is off by 0.30 Å² (2.0%), but that is too few to judge."], "members": [{"member": "HfMe", "BEB on Hartree–Fock's levels": 10.1, "BEB on G₀W₀'s levels": 10.8}, {"member": "HfMeCl", "note": "In the reference determinant of CCSD(T), HfMeCl is a mixture of spins (⟨S²⟩ is 0.49, against 0.00 for a pure singlet), which makes CCSD(T) less sure.", "BEB on Hartree–Fock's levels": 11.5, "BEB on G₀W₀'s levels": 12.7}, {"member": "HfMeCl2", "BEB on Hartree–Fock's levels": 13.4, "BEB on G₀W₀'s levels": 15.0}, {"member": "HfMeCl3", "BEB on Hartree–Fock's levels": 15.4, "BEB on G₀W₀'s levels": 17.4}], "agreement": {"BEB on G₀W₀'s levels against BEB on Hartree–Fock's levels": {"on_each_member's_sign": {"agree": 4, "disagree": 0}, "on_each_pair's_order": {"agree": 6, "disagree": 0}, "mean_difference": 1.37, "mean_absolute_difference_as_percent_of_the_mean_size": 10.9, "mean_absolute_difference_in_changes_between_members_as_percent_of_their_mean_size": 24.2}}}, {"quantity": "the mean static electronic polarisability, in Å³", "methods_and_checks": ["ωB97M-V without its VV10 term, in PySCF, with all electrons in x2c-TZVPPall and diffuse functions. The polarisability is the electronic part alone, from the dipole in small static fields. The check that follows covers only the members that are marked as within it. On 16 measured polarisabilities (of hydrides, halides, three metallocenes and OsO4), ωB97M-V is off by a mean of 0.31 Å³ (3.6%), which passes the limit of 6% that was set beforehand, as do its trends."], "members": [{"member": "HfMe", "ωB97M-V": 15.6}, {"member": "HfMeCl", "note": "In the reference determinant of CCSD(T), HfMeCl is a mixture of spins (⟨S²⟩ is 0.49, against 0.00 for a pure singlet), which makes CCSD(T) less sure.", "ωB97M-V": 14.2}, {"member": "HfMeCl2", "ωB97M-V": 13.0}, {"member": "HfMeCl3", "ωB97M-V": 14.0}]}]}